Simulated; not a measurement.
{"formula": "CsAcCoO4", "space_group": "P2_1/m", "property": "electric field gradients and quadrupole couplings", "method": {"name": "r²SCAN+U (U = 2.3 eV on Co)", "program": "dft", "known_error": "In our tests on 74 crystals, none a known magnet or with a U, 83 quadrupole couplings lay typically 10% from the measured ones, but small ones can be far off, and in four salts with nearly degenerate d orbitals Fe's Mössbauer splittings were mostly 1.6 to 3 times too large."}, "notes": ["The gradients are for atoms at rest. Vzz is the tensor's principal value of largest size. A coupling is the size of eQVzz/h, for the isotope's tabulated quadrupole moment Q (Stone, IAEA, INDC(NDS)-0833, 2021). A site's number counts its element's sites in the structure's order.", "We haven't compared a gradient at Ac with measurement, so the known error doesn't cover it.", "The gradients are those of the magnetic state, whose order, uneven filling of the orbitals or slight distortion can give a site a gradient or an asymmetry that the structure's symmetry forbids. Where it makes a site's atoms differ, the largest is given. An NQR line leaves out the hyperfine field of that order, which would split it.", "The values leave out spin–orbit coupling.", "The remaining notes are on the crystal's structure and ground state.", "In our tests on oxides, the gap in r²SCAN with a U missed measured ones by 0.5 eV on average, and was about as often too wide as too narrow.", "r²SCAN+U can choose the wrong magnetic order, or give one to a crystal that really has none."], "caution": "Some of these results are doubtful; see the notes after them.", "values": {"sites": {"Cs": {"Vzz_1e21_V_per_m2": 4.76, "asymmetry": 0.33, "isotope": "133Cs", "quadrupole_coupling_size_MHz": 0.395, "highest_NQR_line_MHz": 0.084}, "Co": {"Vzz_1e21_V_per_m2": -5.73, "asymmetry": 0.16, "Vzz_axis": "at 19° to its shortest bond (to O)", "isotope": "59Co", "quadrupole_coupling_size_MHz": 58.2, "highest_NQR_line_MHz": 12.4}, "Ac": {"Vzz_1e21_V_per_m2": -24.0, "asymmetry": 0.99}, "O1": {"Vzz_1e21_V_per_m2": 2.87, "asymmetry": 0.09, "isotope": "17O", "quadrupole_coupling_size_MHz": 1.78, "highest_NQR_line_MHz": 0.532}, "O2": {"Vzz_1e21_V_per_m2": 2.95, "asymmetry": 0.9, "isotope": "17O", "quadrupole_coupling_size_MHz": 1.82, "highest_NQR_line_MHz": 0.49}, "O3": {"Vzz_1e21_V_per_m2": 3.47, "asymmetry": 0.1, "isotope": "17O", "quadrupole_coupling_size_MHz": 2.15, "highest_NQR_line_MHz": 0.643}}}, "structure": {"cell": {"a": 6.199, "b": 5.858, "c": 8.138, "beta": 106.1}, "sites": [["Cs", "2e", 0.2219, 0.25, 0.4328], ["Co", "2e", 0.728, 0.25, 0.8322], ["Ac", "2e", 0.2655, 0.25, 0.9435], ["O", "2e", 0.9105, 0.25, 0.6982], ["O", "2e", 0.9112, 0.25, 0.0465], ["O", "4f", 0.4602, 0.5126, 0.1821]], "relaxed_in": "r²SCAN+U (U = 2.3 eV on Co)", "starting_structure": "a calculated one from the Alexandria database"}, "ground_state": {"method": "r²SCAN+U", "program": "dft", "energy_above_hull_meV_per_atom": 74, "magnetic_order": "antiferromagnetic"}, "notes_on_the_results": {"notes": ["By Löwdin's projections, Co's d orbitals hold 6.90 electrons, and dxy + dx²−y² − (dxz + dyz)/2 − dz² is −0.04, with z along the axis of Vzz. These counts move charge from anions to cations, so they compare only between sites with like neighbours, and to about 0.03 electron. A positive imbalance makes Vzz more positive, but uneven p orbitals, which aren't counted, often outweigh it.", "Where the asymmetry is near 1, Vzz's sign and axis say little."]}, "run_times": {"this_property": ["r²SCAN+U single point with electric field gradients (28 atoms, 80 k-points, spin-polarised): 80 s on 16 vCPUs (Intel Xeon).", "r²SCAN+U single point (28 atoms, 80 k-points, spin-polarised): 75 s on 16 vCPUs (Intel Xeon).", "Together these used 41 vCPU-minutes."]}}